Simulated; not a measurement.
{"formula": "Sc11Co4In9", "space_group": "Cmmm", "property": "relaxed structure and formation energy", "method": {"name": "r²SCAN", "program": "dft", "known_error": "On magnetic metals in our tests, it missed measured formation enthalpies by 0.08 eV per atom and volumes by 2% on average. Its competing phases and elements may have used any of our builds. Put on one zero, their energies agreed within 0.13 meV per atom in nine of ten, but about one magnetic run in fifty ended in another state."}, "notes": ["A learned potential took the relaxation's first steps, and DFT finished it. No distortion of lower symmetry was looked for, except any that an order of spins or orbitals brings, so the crystal may be unstable against one.", "The hull is built from a list of measured and predicted phases of these elements, in the same method. Most of those were relaxed by a learned potential and then loosely by DFT, which in a few left the potential's cell as it was.", "In our tests the cohesive energies of 22 transition metals missed by 0.4 eV per atom on average, and a compound carries its elements' errors in proportion.", "The states at the Fermi level are averaged over about 0.1 eV.", "A label such as Sc1 counts that element's sites, in the structure's order.", "The formation energy is relative to hcp Sc (ferromagnetic in r²SCAN, unlike the real metal; the moments lower that metal by about 40 meV per Sc atom), ferromagnetic fcc Co (lower in r²SCAN than its usual form) and tetragonal In.", "Our list of phases has no other structure of this formula, so none was compared.", "r²SCAN puts the magnetic metals Cr, Fe and Co too low in energy beside many of their compounds, so one that has been made can seem unstable, most of all where that element is among its competing phases. In our tests, the formation energies of CoSb, Co₂P, Zr₂Co, HfCo₂, FeGe, FeSi and Cr₃Si lay about 0.1 to 0.2 eV per atom above measured ones, but those of Pt's alloys with Cr or Fe (CrPt₃, FePt, FePt₃ and Fe₃Pt) lay about as far below.", "r²SCAN can give a metal moments that are too large, or that the real one lacks, and can choose the wrong order."], "structure": {"cell": {"a": 13.865, "b": 20.737, "c": 3.341}, "sites": [["Sc", "2a", 0, 0, 0], ["Sc", "4g", 0.3132, 0, 0], ["Sc", "4i", 0, 0.1575, 0], ["Sc", "4i", 0, 0.3737, 0], ["Sc", "8p", 0.2507, 0.3316, 0], ["Co", "8q", 0.1504, 0.3985, 0.5], ["In", "2c", 0.5, 0, 0.5], ["In", "8q", 0.1066, 0.2621, 0.5], ["In", "8q", 0.149, 0.0718, 0.5]], "relaxed_in": "r²SCAN", "before_relaxation": {"source": "a calculated one from the Alexandria database", "space_group": "Cmmm", "cell": {"a": 13.83, "b": 20.636, "c": 3.385}, "sites": [["Sc", "2a", 0, 0, 0], ["Sc", "4g", 0.3139, 0, 0], ["Sc", "4i", 0, 0.1579, 0], ["Sc", "4i", 0, 0.3738, 0], ["Sc", "8p", 0.2476, 0.3331, 0], ["Co", "8q", 0.1499, 0.3984, 0.5], ["In", "2c", 0.5, 0, 0.5], ["In", "8q", 0.1072, 0.2605, 0.5], ["In", "8q", 0.1483, 0.0722, 0.5]]}}, "values": {"formation_energy_eV_per_atom": -0.494, "energy_above_hull_meV_per_atom": 0, "cohesive_energy_eV_per_atom": 4.03, "band_gap_eV": 0.0, "states_at_fermi_level_per_eV_per_atom": 0.52, "unenhanced_sommerfeld_coefficient_mJ_per_K2_per_mol_of_atoms": 1.22, "density_g_per_cm3": 6.1, "volume_Å3_per_atom": 20.01, "magnetic_order": "antiferromagnetic", "kind_of_order_is_decided_in_this_method": true, "net_moment_μB_per_formula_unit": 0.0, "dimensions_of_bonding": 3, "is_polar": false, "nearest_neighbours_Å": {"Sc–Co": 2.58, "Co–In": 2.85, "Sc–In": 2.96}, "neighbours": {"Sc1": "8 In at 3.05 Å and 4 Sc (2 at 3.27 and 2 at 3.34 Å) [cuboctahedron]", "Sc2 and Sc4": "4 Co at 2.72 to 2.73 Å, 6 In at 3.08 to 3.21 Å and 2 Sc at 3.34 Å", "Sc3": "8 In (4 at 3.11 and 4 at 3.20 Å) and 5 Sc (1 at 3.27, 2 at 3.34 and 2 at 3.46 Å)", "Sc5": "2 Co at 2.58 Å (81° apart), 6 In (2 at 2.96, 2 at 2.98 and 2 at 3.24 Å) and 4 Sc (2 at 3.34, 1 at 3.39 and 1 at 3.46 Å)", "Co": "6 Sc (2 at 2.58, 2 at 2.72 and 2 at 2.73 Å) and 3 In (1 at 2.85, 1 at 2.89 and 1 at 2.96 Å)", "In1": "4 Co at 2.96 Å, 8 Sc (4 at 3.08 and 4 at 3.11 Å) and 2 In at 3.34 Å", "In2 and In3": "1 Co at 2.85 to 2.89 Å, 3 In (1 at 2.95 to 2.98 and 2 at 3.34 Å) and 8 Sc at 2.96 to 3.24 Å [distorted anticuboctahedron]"}, "shortest_distances_of_other_pairs_Å": {"Co–Co": 3.34}, "lowest_mixture_of_other_formulas": [{"formula": "Sc5Co2In4", "space_group": "Pbam", "share_of_atoms": 0.917, "formation_energy_eV_per_atom": -0.486, "structure_is_from": "the Materials Project"}, {"formula": "ScIn", "space_group": "P4/mmm", "share_of_atoms": 0.083, "formation_energy_eV_per_atom": -0.556, "structure_is_from": "the Materials Project"}], "energy_above_that_mixture_meV_per_atom": -3}, "notes_on_the_results": {"notes": ["The relaxed crystal is itself among the listed phases, one from Alexandria."]}, "run_times": {"relaxation_and_ground_state": ["The learned potential PET-OMat, first guess at the structure, which DFT may not use (24 atoms): 11 s on 4 vCPUs (Intel Xeon).", "r²SCAN single point (24 atoms, 24 k-points, spin-polarised): 63 s on 4 vCPUs (Intel Xeon).", "r²SCAN single point, 20 runs: from 20 s (24 atoms, 108 k-points, light settings) to 4.2 min (48 atoms, 96 k-points, spin-polarised) on 16 vCPUs (Intel Xeon), summing to 39 min.", "r²SCAN relaxation, 3 runs (spin-polarised, 4 steps): from 1.8 min (24 atoms, 99 k-points) to 2.9 min (48 atoms, 54 k-points) on 16 vCPUs (Intel Xeon), summing to 6.7 min.", "r²SCAN single point, 5 runs (48 atoms, spin-polarised, light settings): from 3.5 min to 5.9 min (both of those: 54 k-points) on 16 vCPUs (Intel Xeon), summing to 21 min.", "r²SCAN single point with band energies (48 atoms, 96 k-points, bands at 72 k-points, spin-polarised): 4.4 min on 16 vCPUs (Intel Xeon).", "Together these used 19 vCPU-hours."]}}